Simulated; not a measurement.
{"formula": "LaPtSi", "space_group": "I4_1md", "property": "optical response and colour of a metal", "method": {"name": "r²SCAN", "program": "dft", "known_error": "In our tests on 21 metals, its reflectance near 633 nm missed the measured one by 4 percentage points in the median, but by 19 to 28 in copper, TiN and AuAl₂, and in an earlier test by 38 in VN."}, "notes": ["The spectrum is that of independent particles, without local fields or spin–orbit coupling. The free electrons' damping isn't calculated, but taken as 0.1 eV. The transitions between bands are smeared by 0.1 eV, and their lifetimes, which would smooth peaks and dips, are left out.", "A reflectance is a flat surface's at normal incidence, and the colour is that of its mirror reflection in daylight. They and ε are means over polarisations. The film is free-standing and has that mean ε, and the sunlight is AM1.5G. The sphere is far smaller than the wavelength, and a value for a range is a mean over photon energy. The dip is the lowest clear local minimum from 390 to 750 nm, and its place is only rough.", "r²SCAN misplaces the f levels of La, so the transitions from or to them are unreliable.", "The lowest plasmon is taken as the first energy at which ε₁ rises through zero with an ε₂ under 2, or under 5 if that zero is sharp. The strongest peak of energy loss can lie far higher. Over 8 eV ε₁ often grazes zero, so the plasmon can be many eV wide, and another zero could have counted. Its energy hasn't been tested against measurement."], "values": {"unscreened_plasma_energy_of_free_electrons_eV": 3.04, "least_unscreened_plasma_energy_over_polarisations_eV": 2.66, "polarisation_of_plasmon_and_onset": "across c", "lowest_plasmon_eV": 13.78, "interband_onset_eV": null, "reflectance_percent": {"450 nm": 35, "550 nm": 40, "633 nm": 51, "650 nm": 52}, "permittivity_at_633_nm": {"ε1": -3.5, "ε2": 12}, "dip_in_reflectance": {"wavelength_nm": 460, "reflectance_percent": 35}, "interband_ε2": {"0.5 eV": 54, "0.75 eV": 46, "1 eV": 41, "1.25 eV": 25, "1.5 eV": 18, "2 eV": 11, "3 eV": 10, "5 eV": 8.4}, "plasmonic_quality_−ε1/ε2_at_633_nm": 0.28, "colour_CIELAB": {"L*": 70, "a*": 7, "b*": 7, "C*": 10}, "sunlight_absorbed_by_an_opaque_piece_percent": 48, "daylight_through_a_10_nm_film_percent": 44, "width_of_hyperbolic_range_eV": 0.0, "absorption_of_a_small_sphere_in_water_um2_per_um3": {"400 to 700 nm": 19, "700 to 1350 nm": 6.6}, "mean_interband_ε2_from_800_to_2500_nm": 36}, "structure": {"cell": {"a": 4.274, "c": 14.598}, "sites": [["La", "4a", 0, 0, 0], ["Pt", "4a", 0, 0, 0.4124], ["Si", "4a", 0, 0, 0.5804]], "relaxed_in": "r²SCAN", "starting_structure": "a calculated one from the Materials Project"}, "ground_state": {"method": "r²SCAN", "program": "dft", "energy_above_hull_meV_per_atom": 0, "magnetic_order": "none"}, "notes_on_the_results": {"notes": ["The free electrons' plasma energy is 3.04 eV (3.2 across c and 2.7 along c). The plasmon is given for light polarised across c, where the crystal conducts best. That polarisation's ε₁ first rises through zero at 0.61 eV, but with an ε₂ of 36 that is too damped to count as a plasmon. The lowest zero that is sharp, or has little loss, is the plasmon at 13.78 eV.", "Up to 8 eV, the mean ε₂ of the transitions between bands has local peaks of 55 at 0.5 eV and 11 at 3.2 eV. For light polarised across c, the ε₂ of the transitions between bands is already over 1 at 0.3 eV, the lowest energy that is looked at, so no onset is given. A clear window, in which it stays under 1 just above the plasmon, is looked for only where the plasmon lies under 5 eV.", "At 633 nm, by axis, ε is −1.3 + 11i across c and −7.8 + 16i along c. Depending on the polarisation, it reflects 46% across c and 62% along c, a contrast of 16 points.", "The absorption of a small sphere of it in water has no strong, clear peak between 0.5 and 5 eV, but rises to 46 μm² per μm³ by 5 eV. The sphere's plasmon needs ε₁ near −3.5 and a small ε₂.", "From 2.07 eV to 2.79 eV, ε₁ is negative for one polarisation and positive for another, and that is the widest of several such stretches. But to count as hyperbolic it has to be larger in size than ε₂ in both, and no such range is 0.05 eV wide. Within that stretch it comes nearest at 2.31 eV, where ε is 2.9 + 7.7i across c and −3.8 + 10i along c."]}, "run_times": {"this_property": ["r²SCAN single point with independent-particle optics (6 atoms, 400 k-points, 73 empty bands): 16 min on 4 vCPUs (AMD EPYC)."]}}